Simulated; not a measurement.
{"formula": "KSc5Se8", "space_group": "C2/m", "property": "effective masses", "method": {"name": "r²SCAN+rVV10 without spin–orbit coupling or phonons, as the bare bands' conductivity masses, averaged over each edge's carriers at 300 K", "program": "The DFT code and BoltzTraP2 26.3.1", "known_error": "In our tests against HSE06 with spin–orbit coupling, r²SCAN's mean masses were 8% off for the electrons of 12 semiconductors and 13% off for the holes of nine, which were mostly too light."}, "notes": ["A carrier's mass is the harmonic mean over directions.", "The distance to the next band is the least at one k-point, among the states within 0.1 eV of the edge.", "Coordinates of k are in the reciprocal axes of the conventional cell.", "The remaining notes are on the crystal's structure and ground state.", "The gap in r²SCAN+rVV10 is typically 20 to 30% too narrow, by our tests."], "structure": {"cell": {"a": 19.856, "b": 3.87, "c": 9.479, "beta": 104.59}, "sites": [["K", "2a", 0, 0, 0], ["Sc", "2d", 0, 0.5, 0.5], ["Sc", "4i", 0.1551, 0, 0.4623], ["Sc", "4i", 0.2044, 0, 0.8438], ["Se", "4i", 0.0768, 0, 0.6563], ["Se", "4i", 0.2659, 0, 0.347], ["Se", "4i", 0.3339, 0, 0.0042], ["Se", "4i", 0.4183, 0, 0.6914]], "relaxed_in": "r²SCAN+rVV10", "starting_structure": "a calculated one from the Alexandria database"}, "values": {"electron_mass_mₑ": 1.1, "electron_masses_by_direction_mₑ": {"along b": 0.6, "at 5° from a": 1.3, "at 5° from the normal to the ab plane": 2.9}, "electron_density_of_states_mass_mₑ": 2.5, "effective_density_of_conduction_states_at_300_K_per_cm3": 9.7e+19, "conduction_bottom_at": "zone-boundary point k = (1, 0, 0)", "distance_to_the_next_conduction_band_eV": 0.23, "hole_mass_mₑ": 0.55, "hole_masses_by_direction_mₑ": {"along b": 0.33, "normal to the bc plane": 0.54, "along c": 2.0}, "hole_density_of_states_mass_mₑ": 0.74, "effective_density_of_valence_states_at_300_K_per_cm3": 1.6e+19, "valence_top_at": "Γ", "distance_to_the_next_valence_band_eV": 0.0}, "ground_state": {"method": "r²SCAN+rVV10", "program": "dft", "energy_above_hull_meV_per_atom": 5, "magnetic_order": "none"}, "run_times": {"this_property": ["r²SCAN+rVV10 single point with band energies, 6 runs (14 atoms, 24 k-points): from 6 s (bands at 141 k-points) to 38 s (bands at 257 k-points) on 16 vCPUs, summing to 1.7 min.", "BoltzTraP2, band interpolation and Boltzmann transport (14 atoms, 5 bands, 707 irreducible k-points): 24 s on 4 vCPUs (Intel Xeon).", "Together these used 29 vCPU-minutes."]}}